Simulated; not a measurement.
{"material": "amorphous Al₀.₅Ti₀.₅O₁.₀₇N₀.₄₆ on Ge₇Sn", "family": "amorphous insulators on silicon, germanium and other cubic channels", "design": {"channel": "Ge7Sn", "host": "Al", "guest": "Ti", "share": 0.5, "nitrogen": 0.3}, "what": "one periodic stack of amorphous Al₀.₅Ti₀.₅O₁.₀₇N₀.₄₆ and Ge₇Sn(001), with two interfaces", "formula": "Al30Sn12Ti30Ge76N32O73", "method": "A stack is periodic, with two abrupt interfaces on Ge₇Sn(001), and has no native oxide, interlayer, hydrogen or fixed charge. The insulator has just enough extra anions to take the electrons of the faces' cut bonds. The channel is an unstrained, ordered cell of eight atoms, and not a random alloy. The insulator was melted and quenched between the faces by the learned potential PET-MAD, with every mass set to 25 u, under restraints that keep the channel whole, its back bonds free of anions, the anions apart and the film unpolarised. Then r²SCAN relaxed it for up to about eight steps at one k-point, with the channel's inner planes held, and lined up the two sides by the potentials at their atoms. The insulator's edges are medians over 6 cells of the glass alone, which PET-MAD quenched and r²SCAN relaxed. They are from PBE0 with 1/ε∞ of exact exchange, in one snapshot of PET-MAD's zero-point and 300 K vibrations. The channel's edges are HSE06's at r²SCAN's lattice, with the valence edge raised as spin–orbit coupling raises r²SCAN's. The code is our DFT code, but for the channel's lattice and spin–orbit shift and the glass's ε∞, which are VASP's.", "check_against_measurements": {"summary": "This method failed its check, against internal photoemission from one group on 12 channels and photoemission from seven groups on silicon. Between channels, a change in the insulator's conduction edge over the channel's valence edge was 0.68 eV off (root mean square), where 0.5 was allowed and predicting no change gives 0.70. A change of insulator was 0.69 eV off for electrons, against 0.64, and 0.87 for holes, against 0.92. Without silica, both were about twice as far off as predicting no change. Against internal photoemission, the conduction edges of insulators other than silica lay 0.5 eV too low on silicon, on average, and 0.5 eV too high on germanium. Barriers for holes were 0.7 eV too high on average, and Al₂O₃'s and HfO₂'s on silicon 0.9 to 2.3 eV too high. Nine of the alloy channels weren't compared, SiGe among them. The channel's gap, which the barrier for electrons subtracts, is unchecked, as are the density, the permittivity and the bonds.", "properties": {}}, "caveats": ["The potential feels no long-range field, and it sets where the ions near the interface end up, and so the interface's dipole. Melting eight pairs again in r²SCAN moved their mean barriers by up to 0.7 eV, and the standard errors leave that out.", "A stack has a gap if r²SCAN gives it over 0.3 eV at its one k-point. The others are averaged in, and the mean is unsound if they are the majority.", "By our own rule, a cell is partly crystallised if its cations' strongest Bragg peak is over half a perfect crystal's. Glassy ones have 0.15 to 0.4 of it, and some lie between.", "The hybrid's gaps of these glasses can miss those of real films by about 2 eV either way. Silica's is 9.9 eV against a measured 8.9 (Afanas'ev and Stesmans, 2000)."], "caution": "Some of these results are doubtful; see the notes after them.", "against_photoemission": "This very pair wasn't compared. In the check's Al₂O₃ on Ge₇Sn, the insulator's conduction edge over the channel's valence edge is within 0.1 eV of one group's measured value, and the barrier for holes is 0.97 eV above what follows from that group's gap of the insulator. Nitrogen moves the valence edge, and this design may miss by another amount.", "this_stack": {"electron_barrier_ev": null, "hole_barrier_ev": null, "r2scan_gap_at_one_k_point_ev": 0.116}, "mean_of_all_stacks": {"electron_barrier_ev": null, "hole_barrier_ev": null, "percent_with_a_gap": 40.0}, "partly_crystallised": false, "strongest_bragg_peak_of_the_cations": 0.174, "mean_atom_of_the_channel_faces": {"bonds_to_insulator_anions": 1.938, "bonds_to_insulator_cations": 0.125, "bonds_along_the_face": 0.125, "share_with_under_four_bonds": 0.0}, "largest_force_left_ev_angstrom": 0.128, "quench_ps": 14.1, "structure_from_learned_potential": {"lattice_angstrom": [[11.592, 0.0, 0.0], [0.0, 11.592, 0.0], [0.0, 0.0, 32.436]], "sites_fractional": [["Ge", 0.0161, 0.0043, 0.4447], ["Ge", 0.2106, 0.234, 0.4631], ["Ge", 0.9949, 0.5051, 0.4469], ["Ge", 0.1972, 0.7112, 0.4521], ["Ge", 0.5326, 0.0314, 0.4461], ["Ge", 0.7424, 0.2712, 0.4491], ["Ge", 0.4783, 0.4798, 0.4506], ["Ge", 0.7963, 0.816, 0.4485], ["Ge", 0.1213, 0.3727, 0.4071], ["Sn", 0.3625, 0.1369, 0.4093], ["Ge", 0.1308, 0.872, 0.4033], ["Sn", 0.3644, 0.6248, 0.405], ["Ge", 0.6176, 0.3855, 0.4032], ["Sn", 0.8783, 0.1379, 0.4042], ["Ge", 0.636, 0.8883, 0.403], ["Sn", 0.864, 0.6372, 0.4035], ["Ge", 0.0076, 0.2582, 0.3573], ["Ge", 0.2518, 0.998, 0.3591], ["Ge", 0.004, 0.7545, 0.3573], ["Ge", 0.2429, 0.4916, 0.3582], ["Ge", 0.5004, 0.254, 0.3593], ["Ge", 0.7525, 0.0048, 0.3565], ["Ge", 0.5062, 0.7573, 0.3607], ["Ge", 0.743, 0.4995, 0.3577], ["Ge", 0.125, 0.125, 0.3142], ["Ge", 0.375, 0.375, 0.3142], ["Ge", 0.125, 0.625, 0.3142], ["Ge", 0.375, 0.875, 0.3142], ["Ge", 0.625, 0.125, 0.3142], ["Ge", 0.875, 0.375, 0.3142], ["Ge", 0.625, 0.625, 0.3142], ["Ge", 0.875, 0.875, 0.3142], ["Ge", 0.0041, 0.9959, 0.271], ["Ge", 0.2459, 0.2541, 0.271], ["Ge", 0.0041, 0.4959, 0.271], ["Ge", 0.2459, 0.7541, 0.271], ["Ge", 0.5041, 0.9959, 0.271], ["Ge", 0.7459, 0.2541, 0.271], ["Ge", 0.5041, 0.4959, 0.271], ["Ge", 0.7459, 0.7541, 0.271], ["Ge", 0.125, 0.375, 0.2248], ["Sn", 0.375, 0.125, 0.2248], ["Ge", 0.125, 0.875, 0.2248], ["Sn", 0.375, 0.625, 0.2248], ["Ge", 0.625, 0.375, 0.2248], ["Sn", 0.875, 0.125, 0.2248], ["Ge", 0.625, 0.875, 0.2248], ["Sn", 0.875, 0.625, 0.2248], ["Ge", 0.0041, 0.2541, 0.1787], ["Ge", 0.2459, 0.9959, 0.1787], ["Ge", 0.0041, 0.7541, 0.1787], ["Ge", 0.2459, 0.4959, 0.1787], ["Ge", 0.5041, 0.2541, 0.1787], ["Ge", 0.7459, 0.9959, 0.1787], ["Ge", 0.5041, 0.7541, 0.1787], ["Ge", 0.7459, 0.4959, 0.1787], ["Ge", 0.125, 0.125, 0.1355], ["Ge", 0.375, 0.375, 0.1355], ["Ge", 0.125, 0.625, 0.1355], ["Ge", 0.375, 0.875, 0.1355], ["Ge", 0.625, 0.125, 0.1355], ["Ge", 0.875, 0.375, 0.1355], ["Ge", 0.625, 0.625, 0.1355], ["Ge", 0.875, 0.875, 0.1355], ["Ge", 0.0113, 0.9886, 0.0912], ["Ge", 0.2409, 0.2628, 0.0931], ["Ge", 0.012, 0.4863, 0.0934], ["Ge", 0.2475, 0.7565, 0.0874], ["Ge", 0.5049, 0.9896, 0.0919], ["Ge", 0.7508, 0.2554, 0.0907], ["Ge", 0.4971, 0.4995, 0.0923], ["Ge", 0.7451, 0.7556, 0.0911], ["Ge", 0.1364, 0.3842, 0.0417], ["Sn", 0.3652, 0.1237, 0.0516], ["Ge", 0.1255, 0.88, 0.0364], ["Sn", 0.3648, 0.6113, 0.0399], ["Ge", 0.6212, 0.3814, 0.048], ["Sn", 0.8953, 0.1274, 0.0461], ["Ge", 0.6162, 0.863, 0.0424], ["Sn", 0.8922, 0.6279, 0.0511], ["Ge", 0.0474, 0.2234, 0.9953], ["Ge", 0.2405, 0.034, 0.9927], ["Ge", 0.0131, 0.7264, 0.9926], ["Ge", 0.1759, 0.5648, 0.9858], ["Ge", 0.5222, 0.2268, 0.0075], ["Ge", 0.7265, 0.0238, 0.0065], ["Ge", 0.5281, 0.7101, 0.9918], ["Ge", 0.7337, 0.5233, 0.0083], ["O", 0.6377, 0.0197, 0.6476], ["O", 0.8177, 0.9835, 0.7536], ["O", 0.7905, 0.8991, 0.5773], ["Al", 0.2402, 0.4442, 0.6472], ["O", 0.3661, 0.9897, 0.7462], ["Al", 0.9134, 0.2693, 0.7736], ["Al", 0.4974, 0.9112, 0.7587], ["Ti", 0.6611, 0.4665, 0.9167], ["O", 0.6016, 0.166, 0.5682], ["O", 0.4253, 0.5129, 0.7459], ["Ti", 0.9859, 0.9045, 0.6641], ["O", 0.0905, 0.5319, 0.7643], ["O", 0.0184, 0.2878, 0.6292], ["Al", 0.6108, 0.3331, 0.591], ["O", 0.1119, 0.4286, 0.6787], ["Ti", 0.9532, 0.379, 0.67], ["O", 0.1443, 0.5311, 0.8545], ["O", 0.6324, 0.1531, 0.4561], ["Al", 0.1865, 0.299, 0.8041], ["Ti", 0.7391, 0.2248, 0.8474], ["Ti", 0.4596, 0.2645, 0.6807], ["O", 0.228, 0.2561, 0.5181], ["N", 0.2641, 0.1602, 0.8091], ["N", 0.3249, 0.3816, 0.8223], ["O", 0.3723, 0.6199, 0.8675], ["Ti", 0.658, 0.127, 0.5181], ["O", 0.8785, 0.5257, 0.8179], ["Al", 0.3682, 0.3804, 0.7629], ["Al", 0.5459, 0.0397, 0.8426], ["Al", 0.5354, 0.8381, 0.9089], ["O", 0.29, 0.6395, 0.7963], ["Ti", 0.1171, 0.2907, 0.5795], ["Ti", 0.428, 0.9206, 0.5302], ["N", 0.3678, 0.5624, 0.541], ["O", 0.7432, 0.5985, 0.8962], ["Ti", 0.2201, 0.9345, 0.7196], ["N", 0.2557, 0.5332, 0.9368], ["O", 0.9608, 0.4353, 0.8927], ["Al", 0.0387, 0.6274, 0.5282], ["O", 0.6083, 0.791, 0.6357], ["O", 0.9033, 0.9654, 0.9038], ["O", 0.5263, 0.9943, 0.9016], ["Ti", 0.1588, 0.0768, 0.538], ["N", 0.9814, 0.2619, 0.5445], ["O", 0.0329, 0.051, 0.648], ["O", 0.7438, 0.7994, 0.4997], ["O", 0.1153, 0.1033, 0.4751], ["Al", 0.7709, 0.9588, 0.8066], ["Al", 0.4358, 0.0951, 0.9273], ["N", 0.2305, 0.4175, 0.5897], ["O", 0.9582, 0.3615, 0.7301], ["O", 0.5521, 0.5852, 0.4815], ["O", 0.9292, 0.9737, 0.8193], ["O", 0.7259, 0.8214, 0.8139], ["Al", 0.9683, 0.0483, 0.8649], ["Al", 0.19, 0.1635, 0.9083], ["N", 0.597, 0.8748, 0.717], ["O", 0.0477, 0.4882, 0.9586], ["O", 0.0378, 0.7226, 0.8085], ["Ti", 0.0238, 0.5678, 0.8117], ["Al", 0.6087, 0.7338, 0.8145], ["O", 0.7791, 0.4406, 0.9616], ["O", 0.7251, 0.0563, 0.9539], ["Ti", 0.8733, 0.3806, 0.5371], ["O", 0.8414, 0.2514, 0.6715], ["N", 0.2431, 0.9049, 0.6622], ["O", 0.1269, 0.0594, 0.8731], ["N", 0.5363, 0.2021, 0.8299], ["N", 0.1529, 0.9454, 0.7836], ["Ti", 0.3052, 0.7366, 0.6611], ["Ti", 0.7526, 0.9806, 0.9056], ["N", 0.6677, 0.6401, 0.9786], ["Al", 0.9072, 0.117, 0.5511], ["O", 0.5917, 0.4699, 0.6223], ["O", 0.3409, 0.0027, 0.9538], ["N", 0.3787, 0.3964, 0.671], ["O", 0.9511, 0.2721, 0.958], ["Ti", 0.8637, 0.8687, 0.5274], ["O", 0.2508, 0.7698, 0.7363], ["O", 0.8435, 0.1276, 0.598], ["Ti", 0.7178, 0.5444, 0.6385], ["O", 0.3774, 0.7926, 0.4939], ["N", 0.222, 0.3213, 0.7495], ["Ti", 0.2709, 0.6122, 0.5856], ["Al", 0.5398, 0.0906, 0.6151], ["O", 0.6898, 0.8316, 0.9203], ["Al", 0.4987, 0.8175, 0.6011], ["O", 0.7951, 0.0542, 0.5196], ["Ti", 0.1336, 0.4632, 0.9073], ["O", 0.2296, 0.5982, 0.6456], ["O", 0.143, 0.6664, 0.564], ["N", 0.4432, 0.2405, 0.744], ["O", 0.6287, 0.1285, 0.0269], ["Al", 0.9304, 0.1582, 0.6375], ["O", 0.9931, 0.1456, 0.7608], ["O", 0.5092, 0.4887, 0.9242], ["O", 0.2561, 0.8248, 0.8386], ["N", 0.9519, 0.7723, 0.63], ["O", 0.9624, 0.5139, 0.5554], ["Ti", 0.1739, 0.7839, 0.7909], ["N", 0.0915, 0.6108, 0.4754], ["O", 0.5932, 0.2399, 0.6381], ["O", 0.5064, 0.2043, 0.9548], ["Al", 0.5741, 0.7467, 0.6868], ["Ti", 0.301, 0.1531, 0.7491], ["N", 0.217, 0.1013, 0.7017], ["N", 0.7065, 0.3814, 0.8723], ["O", 0.9055, 0.7258, 0.9533], ["O", 0.6519, 0.6098, 0.6854], ["Ti", 0.6966, 0.9857, 0.6989], ["O", 0.9379, 0.7337, 0.5438], ["N", 0.9232, 0.8979, 0.4697], ["O", 0.8819, 0.5014, 0.6473], ["O", 0.0439, 0.9039, 0.7183], ["Al", 0.1065, 0.4118, 0.7328], ["O", 0.5845, 0.0187, 0.786], ["Al", 0.382, 0.67, 0.7496], ["O", 0.014, 0.006, 0.5426], ["Ti", 0.5984, 0.1876, 0.774], ["N", 0.7565, 0.2466, 0.7893], ["Al", 0.9911, 0.3091, 0.8647], ["O", 0.4729, 0.9649, 0.5872], ["O", 0.2794, 0.9835, 0.5316], ["O", 0.4026, 0.1314, 0.645], ["N", 0.1538, 0.1423, 0.9647], ["O", 0.3908, 0.3876, 0.4811], ["N", 0.1803, 0.1462, 0.5907], ["N", 0.4307, 0.6807, 0.6927], ["N", 0.472, 0.7673, 0.7832], ["N", 0.4579, 0.7375, 0.9429], ["Ti", 0.9768, 0.9952, 0.7637], ["Ti", 0.4626, 0.6726, 0.5163], ["Al", 0.3841, 0.2367, 0.842], ["O", 0.3976, 0.9933, 0.836], ["Ti", 0.5062, 0.4986, 0.6912], ["O", 0.521, 0.7881, 0.8591], ["O", 0.478, 0.3513, 0.5633], ["O", 0.5304, 0.782, 0.5492], ["Ti", 0.3516, 0.3968, 0.5404], ["Al", 0.3896, 0.7473, 0.8335], ["N", 0.5943, 0.3712, 0.6997], ["Ti", 0.2417, 0.0657, 0.6472], ["Al", 0.6914, 0.2518, 0.6816], ["Ti", 0.7768, 0.8283, 0.625], ["O", 0.7408, 0.2773, 0.5043], ["O", 0.1359, 0.3014, 0.8904], ["Ti", 0.9228, 0.6444, 0.6002], ["O", 0.0344, 0.3288, 0.812], ["O", 0.8979, 0.4292, 0.4798], ["N", 0.5295, 0.0124, 0.5021], ["N", 0.8956, 0.1913, 0.8638], ["Ti", 0.243, 0.002, 0.8301], ["N", 0.8312, 0.919, 0.6713], ["O", 0.754, 0.3779, 0.5757], ["N", 0.7678, 0.6601, 0.6043], ["O", 0.6563, 0.1418, 0.717], ["Al", 0.763, 0.7038, 0.9361], ["Al", 0.9195, 0.4107, 0.9442], ["N", 0.3623, 0.7401, 0.6084], ["Al", 0.2925, 0.5313, 0.8347], ["O", 0.636, 0.5889, 0.8181], ["Al", 0.4031, 0.5977, 0.9201], ["Al", 0.7455, 0.524, 0.8439], ["N", 0.7093, 0.0465, 0.8535], ["O", 0.3402, 0.1763, 0.8931]]}, "structure_after_r2scan": {"lattice_angstrom": [[11.592, 0.0, 0.0], [0.0, 11.592, 0.0], [0.0, 0.0, 32.436]], "sites_fractional": [["Ge", 0.0169, 0.996, 0.4449], ["Ge", 0.2113, 0.2265, 0.4622], ["Ge", 0.0053, 0.5069, 0.4478], ["Ge", 0.2111, 0.6998, 0.4522], ["Ge", 0.5353, 0.0278, 0.4472], ["Ge", 0.7423, 0.261, 0.4464], ["Ge", 0.4756, 0.4769, 0.4508], ["Ge", 0.7971, 0.8099, 0.4504], ["Ge", 0.122, 0.3685, 0.4075], ["Sn", 0.3647, 0.1307, 0.4096], ["Ge", 0.1354, 0.8646, 0.404], ["Sn", 0.3639, 0.6139, 0.4007], ["Ge", 0.62, 0.3848, 0.4035], ["Sn", 0.8829, 0.1321, 0.4031], ["Ge", 0.6358, 0.8819, 0.4042], ["Sn", 0.8688, 0.6344, 0.4046], ["Ge", 0.008, 0.2579, 0.3569], ["Ge", 0.2498, 0.9949, 0.3591], ["Ge", 0.0048, 0.7545, 0.3579], ["Ge", 0.2381, 0.4851, 0.3566], ["Ge", 0.5003, 0.2539, 0.36], ["Ge", 0.7498, 0.0012, 0.3574], ["Ge", 0.505, 0.7542, 0.3603], ["Ge", 0.7445, 0.501, 0.358], ["Ge", 0.125, 0.125, 0.3142], ["Ge", 0.375, 0.375, 0.3142], ["Ge", 0.125, 0.625, 0.3142], ["Ge", 0.375, 0.875, 0.3142], ["Ge", 0.625, 0.125, 0.3142], ["Ge", 0.875, 0.375, 0.3142], ["Ge", 0.625, 0.625, 0.3142], ["Ge", 0.875, 0.875, 0.3142], ["Ge", 0.0041, 0.9959, 0.271], ["Ge", 0.2459, 0.2541, 0.271], ["Ge", 0.0041, 0.4959, 0.271], ["Ge", 0.2459, 0.7541, 0.271], ["Ge", 0.5041, 0.9959, 0.271], ["Ge", 0.7459, 0.2541, 0.271], ["Ge", 0.5041, 0.4959, 0.271], ["Ge", 0.7459, 0.7541, 0.271], ["Ge", 0.125, 0.375, 0.2248], ["Sn", 0.375, 0.125, 0.2248], ["Ge", 0.125, 0.875, 0.2248], ["Sn", 0.375, 0.625, 0.2248], ["Ge", 0.625, 0.375, 0.2248], ["Sn", 0.875, 0.125, 0.2248], ["Ge", 0.625, 0.875, 0.2248], ["Sn", 0.875, 0.625, 0.2248], ["Ge", 0.0041, 0.2541, 0.1787], ["Ge", 0.2459, 0.9959, 0.1787], ["Ge", 0.0041, 0.7541, 0.1787], ["Ge", 0.2459, 0.4959, 0.1787], ["Ge", 0.5041, 0.2541, 0.1787], ["Ge", 0.7459, 0.9959, 0.1787], ["Ge", 0.5041, 0.7541, 0.1787], ["Ge", 0.7459, 0.4959, 0.1787], ["Ge", 0.125, 0.125, 0.1355], ["Ge", 0.375, 0.375, 0.1355], ["Ge", 0.125, 0.625, 0.1355], ["Ge", 0.375, 0.875, 0.1355], ["Ge", 0.625, 0.125, 0.1355], ["Ge", 0.875, 0.375, 0.1355], ["Ge", 0.625, 0.625, 0.1355], ["Ge", 0.875, 0.875, 0.1355], ["Ge", 0.0117, 0.9879, 0.0917], ["Ge", 0.2404, 0.2633, 0.0933], ["Ge", 0.0119, 0.4851, 0.094], ["Ge", 0.248, 0.7564, 0.0881], ["Ge", 0.504, 0.9908, 0.0919], ["Ge", 0.7508, 0.2542, 0.0907], ["Ge", 0.4959, 0.4992, 0.0925], ["Ge", 0.7443, 0.7557, 0.0919], ["Ge", 0.1321, 0.381, 0.0416], ["Sn", 0.3642, 0.1249, 0.0516], ["Ge", 0.125, 0.8763, 0.0367], ["Sn", 0.3693, 0.6175, 0.0402], ["Ge", 0.6202, 0.3811, 0.0482], ["Sn", 0.8951, 0.125, 0.0462], ["Ge", 0.6166, 0.8626, 0.0429], ["Sn", 0.8899, 0.6258, 0.0525], ["Ge", 0.0442, 0.221, 0.9962], ["Ge", 0.2389, 0.032, 0.9945], ["Ge", 0.0158, 0.7173, 0.9956], ["Ge", 0.1811, 0.5562, 0.9905], ["Ge", 0.5219, 0.2255, 0.0084], ["Ge", 0.7261, 0.0236, 0.0088], ["Ge", 0.5328, 0.7103, 0.9936], ["Ge", 0.7351, 0.5213, 0.01], ["O", 0.6445, 0.0172, 0.6499], ["O", 0.8159, 0.9811, 0.7551], ["O", 0.7897, 0.8923, 0.5781], ["Al", 0.2424, 0.4391, 0.6505], ["O", 0.3702, 0.9881, 0.7495], ["Al", 0.9156, 0.2658, 0.7768], ["Al", 0.5021, 0.9088, 0.762], ["Ti", 0.6628, 0.4669, 0.9191], ["O", 0.6065, 0.1591, 0.57], ["O", 0.4269, 0.5117, 0.75], ["Ti", 0.9899, 0.8994, 0.6665], ["O", 0.0927, 0.5286, 0.7668], ["O", 0.0221, 0.2811, 0.6317], ["Al", 0.6183, 0.3258, 0.591], ["O", 0.1133, 0.4229, 0.6812], ["Ti", 0.9552, 0.374, 0.6731], ["O", 0.1447, 0.5276, 0.8569], ["O", 0.6356, 0.1465, 0.455], ["Al", 0.1888, 0.2959, 0.8063], ["Ti", 0.7433, 0.2231, 0.8505], ["Ti", 0.4646, 0.2668, 0.683], ["O", 0.2306, 0.2476, 0.5166], ["N", 0.2677, 0.1576, 0.8112], ["N", 0.3261, 0.3789, 0.8249], ["O", 0.3732, 0.6177, 0.8706], ["Ti", 0.6639, 0.1299, 0.5192], ["O", 0.8805, 0.5188, 0.8197], ["Al", 0.3694, 0.3783, 0.7667], ["Al", 0.5484, 0.0366, 0.8462], ["Al", 0.5387, 0.8349, 0.9112], ["O", 0.2912, 0.6377, 0.7996], ["Ti", 0.1155, 0.2873, 0.5823], ["Ti", 0.4315, 0.9478, 0.5382], ["N", 0.3745, 0.5524, 0.5457], ["O", 0.7468, 0.5967, 0.8978], ["Ti", 0.2217, 0.9315, 0.725], ["N", 0.2564, 0.5297, 0.9401], ["O", 0.9613, 0.4329, 0.8944], ["Al", 0.0452, 0.6212, 0.5308], ["O", 0.6044, 0.7896, 0.6355], ["O", 0.9061, 0.9649, 0.9063], ["O", 0.5272, 0.9907, 0.9041], ["Ti", 0.1566, 0.077, 0.5378], ["N", 0.9874, 0.2541, 0.5448], ["O", 0.0445, 0.0463, 0.6502], ["O", 0.7471, 0.7935, 0.5019], ["O", 0.1133, 0.0991, 0.4741], ["Al", 0.7666, 0.9588, 0.8084], ["Al", 0.4352, 0.0908, 0.9295], ["N", 0.2345, 0.4126, 0.5921], ["O", 0.9592, 0.3577, 0.7325], ["O", 0.5363, 0.5911, 0.4814], ["O", 0.9271, 0.9725, 0.8212], ["O", 0.7269, 0.8195, 0.8151], ["Al", 0.9696, 0.0459, 0.8668], ["Al", 0.1898, 0.1613, 0.9103], ["N", 0.5979, 0.8751, 0.7181], ["O", 0.0471, 0.4821, 0.9608], ["O", 0.0382, 0.7205, 0.8114], ["Ti", 0.0249, 0.5656, 0.8141], ["Al", 0.6112, 0.7304, 0.817], ["O", 0.7803, 0.4382, 0.9635], ["O", 0.7235, 0.0548, 0.956], ["Ti", 0.8811, 0.3766, 0.5369], ["O", 0.846, 0.2446, 0.6739], ["N", 0.2446, 0.9015, 0.6661], ["O", 0.1276, 0.0575, 0.8747], ["N", 0.5373, 0.1985, 0.832], ["N", 0.1549, 0.943, 0.7865], ["Ti", 0.3021, 0.7323, 0.6644], ["Ti", 0.7554, 0.9774, 0.9085], ["N", 0.6709, 0.6376, 0.9797], ["Al", 0.9102, 0.1114, 0.5534], ["O", 0.6074, 0.464, 0.6183], ["O", 0.3404, 0.9991, 0.9559], ["N", 0.3831, 0.3991, 0.6738], ["O", 0.9468, 0.266, 0.9585], ["Ti", 0.8686, 0.8621, 0.53], ["O", 0.2504, 0.7675, 0.7401], ["O", 0.852, 0.1164, 0.6009], ["Ti", 0.7168, 0.5411, 0.6428], ["O", 0.3205, 0.7439, 0.4887], ["N", 0.2254, 0.3181, 0.7517], ["Ti", 0.2725, 0.6035, 0.5894], ["Al", 0.5454, 0.0943, 0.6202], ["O", 0.6931, 0.8281, 0.9225], ["Al", 0.4924, 0.8139, 0.6018], ["O", 0.7976, 0.0542, 0.5209], ["Ti", 0.1338, 0.4625, 0.9105], ["O", 0.2274, 0.5932, 0.6485], ["O", 0.1527, 0.6625, 0.5648], ["N", 0.447, 0.2419, 0.7465], ["O", 0.6272, 0.1274, 0.0285], ["Al", 0.9361, 0.1505, 0.6407], ["O", 0.9916, 0.1412, 0.7621], ["O", 0.5107, 0.487, 0.9271], ["O", 0.2588, 0.8229, 0.8421], ["N", 0.9543, 0.77, 0.6309], ["O", 0.9693, 0.5076, 0.5582], ["Ti", 0.1753, 0.7813, 0.7952], ["N", 0.0997, 0.6079, 0.4774], ["O", 0.6009, 0.2391, 0.6395], ["O", 0.5072, 0.2009, 0.9558], ["Al", 0.5698, 0.7487, 0.6875], ["Ti", 0.3079, 0.151, 0.7524], ["N", 0.2182, 0.0959, 0.7056], ["N", 0.7088, 0.3795, 0.8752], ["O", 0.9111, 0.7225, 0.9553], ["O", 0.6442, 0.6107, 0.6872], ["Ti", 0.7, 0.9858, 0.7019], ["O", 0.9426, 0.7271, 0.5451], ["N", 0.9214, 0.8946, 0.4705], ["O", 0.8811, 0.4957, 0.6496], ["O", 0.0455, 0.902, 0.7209], ["Al", 0.108, 0.4079, 0.7358], ["O", 0.5922, 0.0149, 0.7893], ["Al", 0.3813, 0.6707, 0.7533], ["O", 0.0146, 0.0001, 0.5427], ["Ti", 0.5997, 0.1859, 0.7778], ["N", 0.758, 0.2433, 0.7921], ["Al", 0.9944, 0.3077, 0.8667], ["O", 0.473, 0.9698, 0.5928], ["O", 0.2804, 0.9825, 0.5288], ["O", 0.4078, 0.136, 0.6485], ["N", 0.1535, 0.1407, 0.9664], ["O", 0.3908, 0.3862, 0.4822], ["N", 0.1816, 0.1439, 0.5896], ["N", 0.4279, 0.6805, 0.6962], ["N", 0.4745, 0.7654, 0.7859], ["N", 0.4601, 0.7361, 0.9451], ["Ti", 0.9745, 0.9913, 0.7661], ["Ti", 0.4393, 0.6685, 0.5157], ["Al", 0.3851, 0.2344, 0.8447], ["O", 0.4013, 0.9899, 0.838], ["Ti", 0.5047, 0.5011, 0.6976], ["O", 0.5248, 0.7847, 0.8615], ["O", 0.4811, 0.3393, 0.5644], ["O", 0.4965, 0.7959, 0.5462], ["Ti", 0.3543, 0.388, 0.5429], ["Al", 0.3925, 0.7443, 0.8367], ["N", 0.6006, 0.3749, 0.7001], ["Ti", 0.2354, 0.0596, 0.6517], ["Al", 0.6957, 0.2514, 0.6841], ["Ti", 0.7777, 0.8263, 0.6271], ["O", 0.7446, 0.2755, 0.5011], ["O", 0.1373, 0.2992, 0.8926], ["Ti", 0.922, 0.6378, 0.6033], ["O", 0.0367, 0.3236, 0.8136], ["O", 0.911, 0.4312, 0.481], ["N", 0.5339, 0.0168, 0.5035], ["N", 0.8986, 0.1894, 0.8649], ["Ti", 0.2464, 0.9994, 0.8332], ["N", 0.8365, 0.9198, 0.6724], ["O", 0.7614, 0.3605, 0.5725], ["N", 0.769, 0.6569, 0.6078], ["O", 0.6563, 0.1426, 0.7189], ["Al", 0.7681, 0.7011, 0.9381], ["Al", 0.9197, 0.4062, 0.9455], ["N", 0.3616, 0.7332, 0.6119], ["Al", 0.2928, 0.5288, 0.8379], ["O", 0.6386, 0.5855, 0.8199], ["Al", 0.4038, 0.5956, 0.9234], ["Al", 0.7482, 0.5213, 0.846], ["N", 0.7112, 0.0447, 0.8568], ["O", 0.3402, 0.1718, 0.8951]]}, "definitions": "The barrier for holes is the channel's valence edge less the insulator's, and that for electrons is the insulator's conduction edge less the channel's. By our own rule, the glass's valence edge passes over one filled level for every 20 anions, which in oxides usually puts it 0.2 to 0.7 eV under the highest, and with nitrogen can put it further. Its conduction edge passes over up to as many empty levels that are spread over fewer than ten atoms.", "notes_on_the_results": {"caveats": ["The channel has next to no gap in this calculation, and any that the real one has would lower the barrier for electrons."], "why_null": "Most of this design's stacks have no gap, so charge can cross their interfaces and pin the line-up. The mean barriers are left null, as are those of each stack with no gap."}, "run_times": ["r²SCAN and HSE06 on the channel's crystal in our DFT code (8 atoms): 55 s on 16 vCPUs (Intel Xeon).", "melt, quench and vibrations of the glass with PET-MAD, 6 runs (116 atoms): 3,328 to 3,561 s each on 4 vCPUs (AMD EPYC).", "r²SCAN relaxation of the glass in our DFT code, 6 runs (116 atoms): 139 to 421 s each on 16 vCPUs (AMD EPYC, Intel Xeon).", "levels of the glass in our DFT code, once with HSE06 and twice with dielectric-dependent PBE0, 6 runs (116 atoms): 267 to 682 s each on 16 vCPUs (AMD EPYC, Intel Xeon).", "melt and quench of the insulator on the channel with PET-MAD, 10 runs (253 atoms): 645 to 1,975 s each on 16 vCPUs (AMD EPYC, Intel Xeon).", "r²SCAN relaxation of the stack in our DFT code, 10 runs (253 atoms): 251 to 527 s each on 16 vCPUs (AMD EPYC, Intel Xeon)."]}